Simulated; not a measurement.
{"material": "amorphous La₀.₆Y₀.₄O₁.₅ on 4H-SiC", "family": "amorphous insulators on GaN and silicon carbide", "design": {"channel": "4H-SiC", "host": "La", "guest": "Y", "share": 0.4, "nitrogen": 0}, "what": "one cell of amorphous La₀.₆Y₀.₄O₁.₅", "formula": "La23Y15O57", "method": "Quenched from the melt with the learned potential PET-MAD, which also gave the vibrations, and relaxed with its cell in r²SCAN (our DFT code). The gap with vibrations is from one snapshot, so its difference from the gap at rest is noisy. A gap is at Γ. It passes over one filled level for every 20 anions, and up to as many empty ones that are spread over fewer than ten atoms. The optical permittivity is from r²SCAN in VASP.", "check_against_measurements": {"summary": "Barriers for holes were compared with 18 photoemission values from three groups, mostly of simple oxides on GaN. A change of insulator within one group's values was 0.63 eV off, against 1.03 eV for predicting no change, but among the metal oxides alone it was hardly better than predicting no change. Barriers for electrons failed the same check (1.6 eV off, no better than no change), and oxynitrides, the interface's own dipole and the other properties are unchecked.", "properties": {"barrier for holes": {"bar": "missed, with an error in a change of 0.63 eV, where 0.5 was allowed and predicting no change gives 1.03", "least_change_taken_as_resolved": "0.65 eV"}}, "failed": {"barrier for electrons": "an error in a change of 1.63 eV, against a bar of 0.50 and 1.60 for predicting no change"}}, "known_limit": "Against 12 measured cases on GaN and SiC, ten of this method's conduction edges were within about 0.8 eV, as often high as low. MgO's was about 3 eV too low, and that of an oxide of Al and Ti 1.5 eV too high. So a change in the barrier for electrons between insulators was no better than predicting none.", "caveats": ["By our own rule, a cell is partly crystallised if its cations' strongest Bragg peak is over half a perfect crystal's. Glassy ones have 0.15 to 0.4 of it, and some lie between.", "The hybrid's gaps of these glasses can miss those of real films by about 2 eV either way. Silica's is 9.9 eV against a measured 8.9 (Afanas'ev and Stesmans, 2000), and MgO's barriers on GaN are 2.3 eV for holes and 0.1 for electrons, against a measured 1.2 and 2.8 (Supardan and colleagues, 2019)."], "quench_ps": 13.8, "partly_crystallised": false, "density_g_cm3": 5.667, "optical_permittivity_zz": 4.075, "gap_ev": {"r2scan": 3.793, "hse06": 4.775, "dielectric_dependent_pbe0": 5.47, "dielectric_dependent_pbe0_with_vibrations": 5.325}, "cations": {"La": {"anions_around": 6.304, "median_bond_angstrom": 2.47}, "Y": {"anions_around": 6.0, "median_bond_angstrom": 2.277}}, "largest_force_left_ev_angstrom": 0.044, "structure_from_learned_potential": {"lattice_angstrom": [[11.664, 0.0, 0.0], [0.0, 11.664, 0.0], [0.0, 0.0, 11.664]], "sites_fractional": [["O", 0.9001, 0.9198, 0.9571], ["O", 0.265, 0.5061, 0.3171], ["Y", 0.9541, 0.7588, 0.8552], ["La", 0.9931, 0.4465, 0.6672], ["La", 0.8564, 0.1277, 0.5002], ["O", 0.8088, 0.6701, 0.2543], ["Y", 0.4068, 0.3506, 0.7557], ["O", 0.5322, 0.4342, 0.1903], ["La", 0.71, 0.3152, 0.7142], ["Y", 0.5969, 0.3571, 0.3719], ["La", 0.4477, 0.0338, 0.872], ["La", 0.3209, 0.3514, 0.4596], ["O", 0.5668, 0.5201, 0.766], ["O", 0.3645, 0.4658, 0.9171], ["La", 0.9403, 0.7749, 0.5671], ["Y", 0.1666, 0.2134, 0.9698], ["Y", 0.6925, 0.1739, 0.9777], ["O", 0.7115, 0.1978, 0.3668], ["O", 0.0216, 0.876, 0.7276], ["O", 0.2706, 0.9764, 0.564], ["O", 0.5476, 0.6672, 0.1096], ["Y", 0.2173, 0.1022, 0.7014], ["La", 0.1353, 0.0272, 0.4233], ["O", 0.8138, 0.67, 0.9828], ["O", 0.9102, 0.5782, 0.5422], ["La", 0.1889, 0.7229, 0.3261], ["O", 0.1892, 0.057, 0.0874], ["O", 0.754, 0.3505, 0.0576], ["Y", 0.4186, 0.8787, 0.4845], ["O", 0.0044, 0.2421, 0.0822], ["O", 0.5838, 0.7715, 0.5543], ["La", 0.5236, 0.1335, 0.5464], ["La", 0.7028, 0.8597, 0.0117], ["Y", 0.724, 0.6122, 0.8131], ["Y", 0.8953, 0.5306, 0.3683], ["O", 0.4659, 0.2155, 0.3469], ["La", 0.1269, 0.4042, 0.2164], ["O", 0.6565, 0.0066, 0.8901], ["O", 0.8308, 0.2153, 0.8635], ["Y", 0.3218, 0.1347, 0.2208], ["La", 0.2196, 0.8621, 0.0068], ["La", 0.4533, 0.33, 0.0377], ["La", 0.9225, 0.052, 0.7849], ["O", 0.5574, 0.2583, 0.8628], ["O", 0.0812, 0.7194, 0.9827], ["O", 0.0835, 0.3738, 0.853], ["O", 0.064, 0.8405, 0.1882], ["O", 0.9576, 0.0861, 0.3185], ["O", 0.3299, 0.727, 0.5479], ["O", 0.4996, 0.1369, 0.1035], ["O", 0.57, 0.9809, 0.4143], ["O", 0.0635, 0.6288, 0.7512], ["O", 0.8035, 0.905, 0.5127], ["La", 0.6801, 0.8073, 0.3767], ["La", 0.4757, 0.5964, 0.5855], ["O", 0.0449, 0.6017, 0.2805], ["O", 0.8417, 0.4615, 0.7981], ["Y", 0.9679, 0.6816, 0.1293], ["O", 0.7122, 0.1104, 0.6408], ["O", 0.1007, 0.827, 0.4674], ["O", 0.9834, 0.3686, 0.3403], ["O", 0.4789, 0.4938, 0.4186], ["Y", 0.4281, 0.5788, 0.2557], ["O", 0.3452, 0.2208, 0.6182], ["O", 0.6293, 0.8986, 0.1988], ["O", 0.7657, 0.0952, 0.1335], ["O", 0.8685, 0.3073, 0.5983], ["O", 0.268, 0.9561, 0.8187], ["O", 0.3197, 0.2054, 0.8566], ["O", 0.276, 0.2929, 0.1118], ["O", 0.4779, 0.7415, 0.3436], ["O", 0.5667, 0.3288, 0.5692], ["O", 0.2139, 0.2127, 0.3485], ["O", 0.6099, 0.7622, 0.8555], ["La", 0.7023, 0.5384, 0.1319], ["La", 0.983, 0.0196, 0.1329], ["O", 0.327, 0.4635, 0.6293], ["O", 0.3316, 0.9521, 0.302], ["O", 0.4876, 0.9794, 0.6733], ["La", 0.4547, 0.6634, 0.9274], ["O", 0.307, 0.7135, 0.1533], ["La", 0.8535, 0.2628, 0.2306], ["La", 0.1671, 0.5495, 0.9087], ["Y", 0.6105, 0.0823, 0.2537], ["La", 0.2146, 0.8043, 0.6887], ["O", 0.0466, 0.0969, 0.5895], ["O", 0.8116, 0.7474, 0.7269], ["O", 0.7503, 0.4353, 0.299], ["O", 0.4258, 0.8786, 0.0027], ["La", 0.6666, 0.898, 0.6859], ["O", 0.0826, 0.1155, 0.8393], ["O", 0.2843, 0.7134, 0.8573], ["Y", 0.4466, 0.8425, 0.1867], ["Y", 0.9199, 0.3664, 0.9541], ["O", 0.0137, 0.5001, 0.0634]]}, "structure_after_r2scan": {"lattice_angstrom": [[12.081, 0.137, -0.006], [0.137, 11.492, -0.034], [-0.006, -0.034, 11.484]], "sites_fractional": [["O", 0.9039, 0.9197, 0.9615], ["O", 0.2628, 0.5094, 0.3141], ["Y", 0.9574, 0.7574, 0.8563], ["La", 0.9862, 0.4408, 0.6641], ["La", 0.8474, 0.1227, 0.4969], ["O", 0.809, 0.6706, 0.2487], ["Y", 0.4116, 0.3505, 0.7559], ["O", 0.5342, 0.4281, 0.1884], ["La", 0.7102, 0.3218, 0.7121], ["Y", 0.5938, 0.3584, 0.3693], ["La", 0.4481, 0.0302, 0.8778], ["La", 0.3231, 0.3567, 0.4612], ["O", 0.5748, 0.5295, 0.7656], ["O", 0.3673, 0.4669, 0.9169], ["La", 0.94, 0.7748, 0.5659], ["Y", 0.167, 0.2134, 0.9744], ["Y", 0.699, 0.1786, 0.9691], ["O", 0.7052, 0.1952, 0.3652], ["O", 0.0246, 0.873, 0.7278], ["O", 0.2684, 0.9784, 0.5642], ["O", 0.54, 0.6607, 0.1041], ["Y", 0.2248, 0.1039, 0.7056], ["La", 0.1315, 0.0325, 0.4278], ["O", 0.8181, 0.6685, 0.9801], ["O", 0.8957, 0.5794, 0.5436], ["La", 0.1863, 0.7204, 0.3263], ["O", 0.1902, 0.0548, 0.094], ["O", 0.7643, 0.3551, 0.0567], ["Y", 0.4186, 0.883, 0.4854], ["O", 0.0047, 0.2397, 0.0822], ["O", 0.5881, 0.7681, 0.5583], ["La", 0.5252, 0.1376, 0.5469], ["La", 0.7126, 0.8638, 0.0129], ["Y", 0.7293, 0.6206, 0.8078], ["Y", 0.8879, 0.5299, 0.3676], ["O", 0.4632, 0.2188, 0.3487], ["La", 0.1219, 0.4, 0.2249], ["O", 0.6539, 0.0098, 0.8905], ["O", 0.8354, 0.2164, 0.8603], ["Y", 0.3199, 0.1321, 0.2257], ["La", 0.2226, 0.8564, 0.0056], ["La", 0.4447, 0.3242, 0.0403], ["La", 0.9384, 0.0573, 0.7789], ["O", 0.5582, 0.2638, 0.8675], ["O", 0.0843, 0.7152, 0.9819], ["O", 0.081, 0.3676, 0.8473], ["O", 0.0659, 0.8375, 0.1903], ["O", 0.9545, 0.0844, 0.3179], ["O", 0.335, 0.7299, 0.5442], ["O", 0.4819, 0.1252, 0.1078], ["O", 0.5679, 0.98, 0.4132], ["O", 0.0607, 0.6228, 0.7446], ["O", 0.803, 0.9077, 0.5108], ["La", 0.6765, 0.8049, 0.3783], ["La", 0.4795, 0.5967, 0.5831], ["O", 0.0394, 0.601, 0.2892], ["O", 0.8423, 0.4637, 0.797], ["Y", 0.9702, 0.6777, 0.13], ["O", 0.706, 0.1157, 0.6397], ["O", 0.1026, 0.8258, 0.4757], ["O", 0.9729, 0.3662, 0.3391], ["O", 0.4722, 0.4921, 0.4142], ["Y", 0.4248, 0.5772, 0.2504], ["O", 0.3487, 0.2222, 0.621], ["O", 0.627, 0.8946, 0.1958], ["O", 0.754, 0.0966, 0.1303], ["O", 0.8613, 0.304, 0.5949], ["O", 0.2749, 0.9542, 0.816], ["O", 0.3219, 0.2069, 0.8632], ["O", 0.2708, 0.2942, 0.1152], ["O", 0.4851, 0.7375, 0.3421], ["O", 0.5627, 0.3371, 0.574], ["O", 0.2123, 0.2169, 0.3545], ["O", 0.6162, 0.7669, 0.8585], ["La", 0.6981, 0.5398, 0.1305], ["La", 0.9918, 0.0175, 0.1295], ["O", 0.3342, 0.4692, 0.6337], ["O", 0.3364, 0.9521, 0.3071], ["O", 0.4877, 0.9818, 0.6714], ["La", 0.4592, 0.6638, 0.9167], ["O", 0.3085, 0.7186, 0.1585], ["La", 0.848, 0.2599, 0.2292], ["La", 0.1715, 0.5451, 0.8997], ["Y", 0.6049, 0.081, 0.2501], ["La", 0.2123, 0.803, 0.6819], ["O", 0.0472, 0.1004, 0.5948], ["O", 0.8165, 0.7602, 0.7304], ["O", 0.7437, 0.4381, 0.3023], ["O", 0.4201, 0.8728, 0.0], ["La", 0.6675, 0.9042, 0.6879], ["O", 0.0931, 0.1035, 0.8478], ["O", 0.284, 0.7071, 0.8528], ["Y", 0.4488, 0.8421, 0.186], ["Y", 0.9241, 0.3693, 0.9539], ["O", 0.0204, 0.4971, 0.0644]]}, "run_times": ["r²SCAN and HSE06 on the channel's crystal in our DFT code (8 atoms): 8 s on 16 vCPUs (Intel Xeon).", "melt, quench and vibrations of the glass with PET-MAD, 6 runs (95 atoms): 1,026 to 1,241 s each on 4 vCPUs (AMD EPYC, Intel Xeon).", "r²SCAN relaxation of the glass in our DFT code, 6 runs (95 atoms): 117 to 526 s each on 16 vCPUs (AMD EPYC).", "levels of the glass in our DFT code, once with HSE06 and twice with dielectric-dependent PBE0, 6 runs (95 atoms): 269 to 451 s each on 16 vCPUs (AMD EPYC).", "melt and quench of the insulator on the channel with PET-MAD, 10 runs (265 atoms): 1,168 to 1,535 s each on 16 vCPUs (AMD EPYC).", "r²SCAN relaxation of the stack in our DFT code, 10 runs (361 atoms): 256 to 738 s each on 16 vCPUs (AMD EPYC, Intel Xeon)."]}